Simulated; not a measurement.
{"formula": "Ca2PbBr6", "space_group": "C2/m", "property": "refractive index and optical absorption", "method": {"name": "r²SCAN+rVV10 by independent particles, moved to HSE06's gap, without excitons, local fields, phonons or spin–orbit coupling", "program": "dft", "known_error": "In our tests on 54 crystals with direct gaps over 1.2 eV, it missed the refractive index measured below the gap by 3% on average, while Abbe numbers were about a quarter too high, and absorption near the edge was often only half the measured."}, "notes": ["Local fields would lower the index and the absorption most for light polarised perpendicular to its layers. In our tests on four layered semiconductors, that index less the one within the layers was 0.2 to 0.6 too high, so a large birefringence may be half the real one, and a small one many times too small or of the wrong sign. If p, d or f levels of Pb form a band edge, spin–orbit coupling mixes them, which can shrink the spread between polarisations.", "The onsets share the error of HSE06's gap. In our tests on ten halides of Tl or Pb, HSE06 without spin–orbit coupling missed the measured gap by 0.3 eV on average, either way.", "In our tests on five halides of Tl or Pb, HSE06's gap with the coupling was 0.4 to 1.0 eV narrower than the measured one.", "Coordinates of k are in the reciprocal axes of the conventional cell.", "The remaining notes are on the crystal's structure and ground state.", "Without spin–orbit coupling, the gap in r²SCAN+rVV10 of a halide of Tl or Pb is typically about 10% too narrow.", "With spin–orbit coupling a gap in r²SCAN+rVV10 is usually too narrow, so it needn't be nearer the real one than the gap without."], "caution": "Some of these results are doubtful; see the notes after them.", "structure": {"cell": {"a": 17.56, "b": 4.281, "c": 8.016, "beta": 96.21}, "sites": [["Ca", "4i", 0.3323, 0, 0.6618], ["Pb", "2a", 0, 0, 0], ["Br", "4i", 0.172, 0, 0.0943], ["Br", "4i", 0.1673, 0, 0.5836], ["Br", "4i", 0.4975, 0, 0.7333]], "relaxed_in": "r²SCAN+rVV10", "starting_structure": "a calculated one from the Alexandria database"}, "values": {"refractive_index_at_long_wavelengths": 1.93, "electronic_permittivity": 3.71, "refractive_index_at_589_nm": 1.99, "refractive_index_at_589_nm_by_polarisation": {"at 37° from a": 1.94, "along b": 2.0, "at 43° from c": 2.02}, "birefringence_at_long_wavelengths": 0.069, "birefringence_at_589_nm": 0.077, "abbe_number": 22, "onset_of_direct_absorption_at_1_per_μm_eV": 4.35, "onset_above_band_gap_eV": 0.06, "onset_of_direct_absorption_at_10_per_μm_eV": 4.98, "direct_absorption_at_589_nm_per_μm": 0, "efficiency_of_an_ideal_solar_cell_0.5_μm_thick_by_direct_absorption_percent": 0.0}, "ground_state": {"method": "r²SCAN+rVV10", "program": "dft", "energy_above_hull_meV_per_atom": 13, "magnetic_order": "none"}, "notes_on_the_results": {"notes": ["Every transition is moved up by 0.49 eV, which makes the least direct gap 4.35 eV, as in HSE06. The band gap in HSE06 is 4.29 eV, and without phonons nothing is absorbed between the two.", "The transition across r²SCAN+rVV10's least direct gap, at the zone-boundary point k = (0, 0, 0.5), is allowed: its Kane energy 2|p|²/m is 1.36 eV, as a mean over polarisations.", "Some polarisation reaches 1 per μm at 4.35 eV, and at 4.96 eV all of them do, a spread of 0.61 eV. The first polarisation lies at 6° from c and the last at 44° from c, 49° apart.", "Up to 11 eV, the mean ε₂, smoothed by 0.1 eV, has peaks of 5.6 at 6.1 eV, 5.4 at 6.9 eV and 4.2 at 8.6 eV.", "Spin–orbit coupling, which is left out, narrows the least direct gap by 0.64 eV, and may move the onsets by as much."]}, "run_times": {"this_property": ["HSE06 single point with band energies (9 atoms, 25 k-points, bands at 7 k-points): 15 s on 16 vCPUs (AMD EPYC).", "r²SCAN+rVV10 single point with independent-particle optics (9 atoms, 60 k-points, 30-point k-mesh for the optics, 100 bands, k·p interpolation between the k-points): 73 s on 4 vCPUs (Intel Xeon).", "r²SCAN+rVV10 single point with independent-particle optics (9 atoms, 60 k-points, 1 k-point for the optics, 35 empty bands): 36 s on 4 vCPUs (Intel Xeon).", "Together these used 11 vCPU-minutes."]}}